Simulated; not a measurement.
{"formula": "AuVTe4", "space_group": "C2/m", "property": "magnetic ground state among collinear orders", "method": {"name": "r²SCAN+rVV10", "program": "dft", "known_error": "On metals of V to Ni other than oxides and halides in our tests, it told rightly whether a magnet has a net moment or is an antiferromagnet in 82 of 96, made strong magnets' net moments 14% too large on average, and gave moments to 13 of 22 that have no magnetic order. Its competing phases and elements may have used any of our builds. Put on one zero, their energies agreed within 0.13 meV per atom in nine of ten, but about one magnetic run in fifty ended in another state."}, "notes": ["The moments are spins alone, and a site's is that within a sphere whose radius is about 0.4 of its atom's shortest bond.", "A label such as Te1 counts that element's sites, in the structure's order.", "The values with spin–orbit coupling rest on a further run, with no atom moved and the spins started along c. All the others leave it out.", "Plain r²SCAN's moments in the antiferromagnetic metals that we tested were about right where the measured ones are large, but 1 to 2 μB too high where those are about 2 μB or less. Plain r²SCAN also gives moments, small or large, to many metals that have no magnetic order."], "caution": "Some of these results are doubtful; see the notes after them.", "structure": {"cell": {"a": 13.301, "b": 3.91, "c": 7.424, "beta": 123.31}, "sites": [["Au", "2a", 0, 0, 0], ["V", "2d", 0, 0.5, 0.5], ["Te", "4i", 0.1196, 0, 0.8076], ["Te", "4i", 0.3458, 0, 0.6396]], "relaxed_in": "r²SCAN+rVV10", "starting_structure": "a calculated one from the Alexandria database"}, "values": {"magnetic_order": "antiferromagnetic", "kind_of_order_is_decided_in_this_method": true, "net_moment_μB_per_formula_unit": 0.0, "site_moments_μB": {"V": [1.92, -1.92], "Te1": [0.1, -0.1], "Te2": [0.06, -0.06]}, "with_spin_orbit": {"sizes_of_spin_moments_μB": {"V": 1.94}}, "without_it_on_the_same_k_points": {"sizes_of_spin_moments_μB": {"V": 1.93}}, "list_of_orders": [{"order": "the ground state's order (spins opposed in none of the V–V pairs at 3.92 Å, all at 6.93 Å, none at 6.99 Å and all at 7.44 Å)", "energy_meV_per_magnetic_atom": -38}, {"order": "spins opposed in all of the V–V pairs at 3.92 Å, half at 6.93 Å, half at 6.99 Å and none at 7.44 Å", "energy_meV_per_magnetic_atom": -21}, {"order": "spins opposed in none of the V–V pairs at 3.92 Å, none at 6.93 Å, all at 6.99 Å and all at 7.44 Å", "energy_meV_per_magnetic_atom": -15.4}, {"order": "spins opposed in all of the V–V pairs at 3.92 Å, half at 6.93 Å, half at 6.99 Å and all at 7.44 Å", "energy_meV_per_magnetic_atom": -13.5}, {"order": "parallel spins", "energy_meV_per_magnetic_atom": 0}]}, "ground_state": {"method": "r²SCAN+rVV10", "program": "dft", "energy_above_hull_meV_per_atom": 72}, "notes_on_the_results": {"notes": ["By their coarse meshes of k-points, the list's energies can be several meV off.", "Another structure of this formula, one built by analogy with a form of AuCrTe₄, in space group P2/m, lies 38 meV per atom below the crystal.", "Spins are parallel out to 3.91 Å, and opposed in all of the V–V pairs at 6.93 Å and in none at 7.00 Å.", "This is the lowest state found from seven collinear starts. The list's distances and energies, per V, are from rougher runs with fewer k-points, on the structure relaxed from parallel spins. With the two compared states relaxed and with the full k-points, this state lies 38 meV per V below parallel spins. The list leaves out further states, from −11.6 up."]}}